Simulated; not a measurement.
{"formula": "ZnO", "space_group": "R3m", "property": "effective masses", "method": {"name": "r²SCAN without spin–orbit coupling or phonons, as the bare bands' conductivity masses, averaged over each edge's carriers at 300 K", "program": "The DFT code and BoltzTraP2 26.3.1"}, "notes": ["A carrier's mass is the harmonic mean over directions.", "The distance to the next band is the least at one k-point, among the states within 0.1 eV of the edge.", "The remaining notes are on the crystal's structure and ground state.", "The gap of an oxide of Zn, Cd, In or tetravalent Sn in r²SCAN is often half the real one."], "caution": "Some of these results are doubtful; see the notes after them.", "values": {"electron_mass_mₑ": 0.2, "electron_density_of_states_mass_mₑ": 0.19, "effective_density_of_conduction_states_at_300_K_per_cm3": 2.1e+18, "conduction_bottom_at": "Γ", "distance_to_the_next_conduction_band_eV": 2.2, "hole_mass_mₑ": 1.9, "hole_masses_by_direction_mₑ": {"in the ab plane": 1.7, "along c": 2.6}, "hole_density_of_states_mass_mₑ": 3.1, "effective_density_of_valence_states_at_300_K_per_cm3": 1.4e+20, "valence_top_at": "Γ", "distance_to_the_next_valence_band_eV": 0.0}, "measured": ["Measured on ZnO (hexagonal (C6v), P63mc): electron mass 0.28 m_e (single crystal).", "Measured on ZnO (P63mc): electron mass 0.28 m_e (density-of-states).", "Measured on ZnO (wurtzite, P63mc): electron mass 0.27 m_e.", "Measured on ZnO (wurtzite, P63mc): hole mass 0.59 m_e (single value).", "Measured on ZnO (P63mc): hole mass 0.59 m_e (in the basal plane, polaron mass).", "Measured on ZnO (wurtzite, P63mc): hole mass 0.59 m_e (along c, B valence band).", "Measured on ZnO (wurtzite, P63mc): hole mass 0.59 m_e.", "Measured on ZnO (wurtzite, P63mc): hole mass 0.59 m_e (along c, A valence band).", "Measured on ZnO (phase not stated): hole mass 0.59 m_e (along c, 1.6 K, magnetoreflection)."], "structure": {"cell": {"a": 3.226, "c": 31.421}, "sites": [["Zn", "3a", 0, 0, 0], ["Zn", "3a", 0, 0, 0.1666], ["Zn", "3a", 0, 0, 0.4167], ["Zn", "3a", 0, 0, 0.5832], ["O", "3a", 0, 0, 0.0629], ["O", "3a", 0, 0, 0.2294], ["O", "3a", 0, 0, 0.4795], ["O", "3a", 0, 0, 0.6461]], "relaxed_in": "r²SCAN", "starting_structure": "a calculated one from the Open Quantum Materials Database"}, "ground_state": {"method": "r²SCAN", "program": "dft", "energy_above_hull_meV_per_atom": 0, "magnetic_order": "none"}, "notes_on_the_results": {"notes": ["Two bands meet at the valence top.", "The gap of these bands, 1.18 eV, is well under HSE06's with spin–orbit coupling, 2.43, so a light band's mass is probably too light."], "on_the_method": {"known_error": "These bands' gap is far from HSE06's, which our tests don't cover, and a light band's mass can then be off by a factor of two or more."}}, "run_times": {"this_property": ["r²SCAN single point with band energies, 4 runs (8 atoms, 98 k-points): from 9 s (bands at 50 k-points) to 15 s (bands at 121 k-points) on 4 vCPUs (AMD EPYC), summing to 49 s.", "r²SCAN single point with band energies, 2 runs (8 atoms, 98 k-points, bands at 320 k-points): 6 to 9 s each on 16 vCPUs (AMD EPYC).", "BoltzTraP2, band interpolation and Boltzmann transport (8 atoms, 8 bands, 328 irreducible k-points): 29 s on 4 vCPUs (AMD EPYC).", "Together these used 9.2 vCPU-minutes."]}}